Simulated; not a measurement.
{"formula": "TeO3", "space_group": "R-3c", "property": "point defect", "of": {"defect": "interstitial Cu"}, "method": {"name": "HSE06 supercell at one k-point, with the atoms held where r²SCAN left them after a search in PBEsol, and corrected for its size", "program": "VASP 6.6.1, with our DFT code for the band gap and the permittivities, and pydefect 0.10.1 for the correction", "known_error": "This sort of defect wasn't checked systematically, but donors' levels deeper than 0.1 eV were 0.3 eV from measured ones on average, and anion vacancies' 0.5 eV."}, "notes": ["Charges from +3 to −1 were calculated, in a supercell of 64 atoms whose images lie 9.9 Å apart. There, at one mean-value k-point, away from Γ, VASP relaxed ten defect structures with PBEsol, and then, with r²SCAN, the best at each charge that the defect held. A relaxation stops, often at its first step in the second functional, once it is predicted to gain under 4 meV more in the first or 8 meV in the second, and that gain is counted. One that runs out of steps may have up to 50 meV left. The size correction (after Kumagai and Oba) uses a static permittivity of 11.6 to 14.7 by axis.", "VASP then ran HSE06 on four of the defect's structures and on the perfect cell, with the atoms held. Those are the states that were stable in r²SCAN or might become so, and the hybrid hasn't tested any other charge. The valence-band top is the perfect cell's highest level, moved by r²SCAN's step from its k-point to the true top, and the gap of 2.9 eV is HSE06's by our DFT code. These values leave out spin–orbit coupling, which hardly changes the ground state's gap.", "Where Cu has a partly filled d or f shell, its levels are less sure, since its structures and spins are r²SCAN's, and a hybrid too can misplace such a shell.", "Each charge's spin was chosen in PBEsol, at a k-point that splits degenerate levels, so a higher one may be the true one. Only the nearest neighbours are listed, so longer bonds may be left out.", "The remaining notes are on the crystal's structure and ground state.", "The gap in r²SCAN is typically 20 to 30% too narrow, by our tests."], "caution": "Some of these results are doubtful; see the notes after them.", "structure": {"cell": {"a": 4.945, "c": 13.079}, "sites": [["Te", "6b", 0, 0, 0], ["O", "18e", 0.3644, 0, 0.25]], "relaxed_in": "r²SCAN", "starting_structure": "a measured one from the Crystallography Open Database"}, "values": {"host_band_gap_eV": 2.93, "stable_charges": [3, 2, 1, 0], "further_charges_may_be_stable": true, "transition_levels": [{"charges": "+3/+2", "above_valence_band_eV": 0.61, "below_conduction_band_eV": 2.32}, {"charges": "+2/+1", "above_valence_band_eV": 2.59, "below_conduction_band_eV": 0.34}, {"charges": "+1/0", "above_valence_band_eV": null, "below_conduction_band_eV": null}]}, "ground_state": {"method": "r²SCAN", "program": "our DFT code", "energy_above_hull_meV_per_atom": 0, "magnetic_order": "none"}, "notes_on_the_results": {"notes": ["As the Fermi level rises through the gap, the defect's charge goes from +3 to +2, then +1, then 0. (+3/+2) lies 0.61 eV above the valence-band top and 2.32 eV below the conduction-band bottom. (+2/+1) lies 2.59 eV above the valence-band top and 0.34 eV below the conduction-band bottom. (+1/0) isn't settled: at a charge of 0, not every starting structure settled in the search for a distortion that traps its electron. It isn't known whether the defect can turn negative.", "Counting from the valence-band top, the study from r²SCAN's energies, in the same gap, has (+3/+2) at 1.26 eV; (+2/+1) at 2.44 eV; (+1/0) not settled.", "At a charge of +1, it has 3 O at 1.91 Å. At a charge of +2, with one unpaired electron and 77% of the atoms' spin on one Cu, it has 6 O at 1.93 to 2.26 Å. At a charge of +3, with two unpaired electrons and 51% of the atoms' spin on one Cu, it has 6 O at 1.96 to 1.98 Å.", "In HSE06 some of the charge is in a band at a charge of 0, so that state is left out.", "These further numbers aren't settled. A state at a charge of 0 isn't counted, since some of the charge is in a band. If it is counted, then by HSE06's own states, at +3, +2, +1 and 0, (+1/0) lies 0.23 eV inside the conduction band. The energy of so spread an electron depends on the cell. At its one k-point, the perfect crystal's lowest empty level lies 0.47 eV above the conduction-band bottom, and the electron gains up to 0.18 eV by exchange with itself.", "HSE06 often makes so wide a gap too narrow, by a few tenths of an eV or, in the widest, by over 2 eV, so levels may lie further from one edge or both than is given, and one just inside the true gap may be missed."]}, "run_times": {"this_property": ["Our DFT code, r²SCAN single point (8 atoms, 100 k-points): 5 s on 4 vCPUs (AMD EPYC).", "Our DFT code, HSE06 single point with band energies (8 atoms, 100 k-points, bands at 2 k-points): 22 s on 16 vCPUs (AMD EPYC).", "Our DFT code, r²SCAN single point with band energies (8 atoms, 6×6×6 k-mesh, bands at 4 k-points): 5 s on 4 vCPUs (AMD EPYC).", "Our DFT code, r²SCAN DFPT Γ-point phonons, permittivity and Born charges with their ground state (8 atoms, 196 k-points, 196-point k-mesh for the density and further k-points of its own for the field's response): 22 s on 16 vCPUs (AMD EPYC).", "pydefect, finite-size charge corrections, 15 runs: 2 to 3 s each on 4 vCPUs (AMD EPYC), summing to 34 s.", "Its runs, timed or not, include those on the perfect crystal, and the semilocal search for the defect's structures."]}}